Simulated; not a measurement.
{"formula": "La2ZnIn", "space_group": "Pmm2", "property": "relaxed structure and formation energy", "method": {"name": "r²SCAN", "program": "dft", "known_error": "On alloys and other crystals with few anions or none in our tests, it missed measured formation enthalpies by 0.05 eV per atom and volumes by 1.5% on average. Its competing phases and elements may have used any of our builds. Put on one zero, their energies agreed within 0.13 meV per atom in nine of ten, but about one magnetic run in fifty ended in another state."}, "notes": ["The hull is built from a list of measured and predicted phases of these elements, in the same method. Most of those were relaxed by a learned potential and then loosely by DFT, which in a few left the potential's cell as it was.", "The states at the Fermi level are averaged over about 0.1 eV.", "A label such as La1 counts that element's sites, in the structure's order.", "The formation energy is relative to double hcp La, hcp Zn and tetragonal In."], "caution": "Some of these results are doubtful; see the notes after them.", "structure": {"cell": {"a": 3.905, "b": 5.191, "c": 5.558}, "sites": [["La", "1a", 0, 0, 0], ["La", "1b", 0, 0.5, 0.3995], ["Zn", "1c", 0.5, 0, 0.5219], ["In", "1d", 0.5, 0.5, 0.8766]], "relaxed_in": "r²SCAN", "before_relaxation": {"source": "a calculated one from the Alexandria database", "space_group": "Pmm2", "cell": {"a": 3.882, "b": 5.445, "c": 5.49}, "sites": [["La", "1a", 0, 0, 0], ["La", "1b", 0, 0.5, 0.4668], ["Zn", "1c", 0.5, 0, 0.5072], ["In", "1d", 0.5, 0.5, 0.9593]]}}, "values": {"formation_energy_eV_per_atom": -0.467, "energy_above_hull_meV_per_atom": 39, "cohesive_energy_eV_per_atom": 3.4, "band_gap_eV": 0.0, "states_at_fermi_level_per_eV_per_atom": 0.81, "unenhanced_sommerfeld_coefficient_mJ_per_K2_per_mol_of_atoms": 1.9, "density_g_per_cm3": 6.75, "volume_Å3_per_atom": 28.17, "magnetic_order": "none", "dimensions_of_bonding": 3, "is_polar": true, "nearest_neighbours_Å": {"Zn–In": 3.26, "La–In": 3.29, "La–Zn": 3.3}, "neighbours": {"La1": "4 Zn (2 at 3.30 and 2 at 3.50 Å), 4 In at 3.32 Å and 4 La (2 at 3.42 and 2 at 3.91 Å)", "La2": "4 In (2 at 3.29 and 2 at 3.50 Å), 4 Zn at 3.32 Å and 4 La (2 at 3.42 and 2 at 3.91 Å)", "Zn": "2 In at 3.26 Å and 8 La (2 at 3.30, 4 at 3.32 and 2 at 3.50 Å)", "In": "2 Zn at 3.26 Å and 8 La (2 at 3.29, 4 at 3.32 and 2 at 3.50 Å)"}, "shortest_distances_of_other_pairs_Å": {"Zn–Zn": 3.91, "In–In": 3.91}, "lowest_mixture_of_other_formulas": [{"formula": "La5In3", "space_group": "I4/mcm", "share_of_atoms": 0.5, "formation_energy_eV_per_atom": -0.547, "structure_is_by_analogy": true}, {"formula": "LaZn2", "space_group": "Imma", "share_of_atoms": 0.375, "formation_energy_eV_per_atom": -0.4, "structure_is_from": "the Materials Project"}, {"formula": "LaIn", "space_group": "I4/mmm", "share_of_atoms": 0.125, "formation_energy_eV_per_atom": -0.66, "structure_is_from": "our own calculations"}], "energy_above_that_mixture_meV_per_atom": 39}, "notes_on_the_results": {"notes": ["DFT reaches this structure both by itself and after a learned potential has taken the relaxation's first steps. No distortion of lower symmetry was looked for, except any that an order of spins or orbitals brings, so the crystal may be unstable against one.", "The crystal's relaxation moved far from the starting structure.", "Another structure of this formula, one from Alexandria in space group P4/mmm, lies 18 meV per atom below the crystal. That structure has a formation energy of −0.485 eV per atom and 28.7 Å³ per atom, and is listed with 4 atoms in its primitive cell. On its own mesh of k-points, that structure's gap is zero in r²SCAN.", "No lower state came from starting with parallel or opposed spins. The first, coarse run had moments, which died in the relaxation."]}, "run_times": {"relaxation_and_ground_state": ["The learned potential PET-MAD, first guess at the structure, which DFT may not use (4 atoms): 13 s on 4 vCPUs (Intel Xeon).", "r²SCAN single point, 19 runs: from 11 s (4 atoms, 384 k-points, light settings) to 44 s (8 atoms, 192 k-points, spin-polarised, light settings) on 4 vCPUs (Intel Xeon), summing to 8.5 min.", "r²SCAN relaxation, 3 runs (4 atoms, 6 steps): from 27 s (350 k-points, spin-polarised) to 36 s (1,872 k-points) on 16 vCPUs (Intel Xeon), summing to 99 s.", "r²SCAN relaxation, 2 runs (4 atoms): 9 s (128 k-points, 2 steps) and 39 s (350 k-points, 8 steps) on 4 vCPUs (Intel Xeon).", "r²SCAN single point with band energies (4 atoms, 400 k-points, bands at 315 k-points): 28 s on 4 vCPUs (Intel Xeon).", "Together these used 66 vCPU-minutes."]}}